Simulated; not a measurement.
{"formula": "CaMnO3", "space_group": "Pnma", "property": "surface energy and band edges", "of": {"face": "(1 0 0)", "termination": "2 O, with Ca at 0.92 Å beneath it as cut"}, "method": {"name": "r²SCAN+U (U = 1.7 eV on Mn) on a slab, with HSE06 for the band edges that are marked so", "program": "dft", "known_error": "Magnets with a gap are untested, and on ten faces of other crystals ionisation energies were on average 0.8 eV too low in r²SCAN and 0.4 eV off in HSE06, and up to 1.7 and 1.1 too low. No slab in those tests had a U."}, "notes": ["Those differ slightly, which adds to the error of any difference between the runs, and can by itself fail a check.", "The slab was started in the crystal's magnetic order, and no other was tried at the face.", "The band edges are the crystal's own, and leave out the face's states in the gap.", "The moments are sizes, for each element's outermost atoms, however deep those lie. Each is within a sphere whose radius is about 0.4 of its atom's shortest bond, so a change in that bond at the face changes the value by that alone.", "The cut breaks 20.5 Ca–O (2.41 to 2.93 Å) and 10.3 Mn–O (1.90 Å) bonds per nm², for the two new faces together.", "With a U, the d or f electrons at a face may have several states, and no other was sought.", "The slab is bare and stoichiometric. A learned potential (PET-OMat) chose its cut and starting positions, from which r²SCAN+U relaxed it, with its middle held. A reconstruction may have been missed.", "The remaining notes are on the crystal's structure and ground state.", "In our tests on oxides, the gap in r²SCAN with a U missed measured ones by 0.5 eV on average, and was about as often too wide as too narrow.", "r²SCAN+U can choose the wrong magnetic order, or give one to a crystal that really has none."], "values": {"surface_energy_J_per_m2": 1.41, "ionisation_energy_eV": 6.94, "electron_affinity_eV": 5.37, "ionisation_energy_hse06_eV": 7.63, "electron_affinity_hse06_eV": 5.08, "gap_at_face_eV": 1.15, "filled_surface_states_above_valence_top_eV": 0.42, "tensile_surface_stress_averaged_over_directions_N_per_m": 0.2, "outer_atoms_move_out_from_slab_middle_A": {"O": -0.14}, "moment_within_spheres_of_topmost_atoms_μB": {"Mn": 2.33}, "their_moment_within_spheres_in_the_crystal_μB": {"Mn": 2.53}}, "structure": {"cell": {"a": 5.281, "b": 7.433, "c": 5.248}, "sites": [["Ca", "4c", 0.0381, 0.25, 0.4929], ["Mn", "4a", 0, 0, 0], ["O", "4c", 0.4879, 0.25, 0.5697], ["O", "8d", 0.2121, 0.5361, 0.7112]], "relaxed_in": "r²SCAN+U (U = 1.7 eV on Mn)", "starting_structure": "a calculated one from the Materials Project", "slab": {"atoms": 60, "thickness_A": 15.8, "surface_cell": {"a": 5.25, "b": 7.43, "gamma": 90.0}}}, "ground_state": {"method": "r²SCAN+U", "program": "dft", "energy_above_hull_meV_per_atom": 12, "magnetic_order": "antiferromagnetic"}, "run_times": {"this_property": ["The learned potential PET-OMat, first guess at the structure, which DFT may not use (20 atoms): 11 s on 4 vCPUs (AMD EPYC).", "The learned potential PET-OMat, screening and relaxations of candidate slabs, 5 runs: from 75 s (at most 96 atoms, 1 face) to 6.5 min (at most 200 atoms, 2 faces) on 16 vCPUs, summing to 15 min.", "r²SCAN+U relaxation in a fixed cell, 6 runs (spin-polarised, cell with vacuum): from 64 s (40 atoms, 12 k-points, 5 steps) to 2.9 min (60 atoms, 25 k-points, 5 steps) on 16 vCPUs (AMD EPYC), summing to 11 min.", "r²SCAN+U single point, 10 runs (spin-polarised): from 22 s (20 atoms, 180 k-points) to 1.9 min (60 atoms, 36 k-points, cell with vacuum) on 16 vCPUs, summing to 9.7 min.", "r²SCAN+U single point, 3 runs (20 atoms, spin-polarised): from 21 s to 24 s (both of those: 60 k-points) on 4 vCPUs (AMD EPYC), summing to 66 s.", "r²SCAN+U single point with band energies, 3 runs (60 atoms, spin-polarised, cell with vacuum): from 2.7 min (12 k-points, bands at 22 k-points) to 5.7 min (36 k-points, bands at 38 k-points) on 16 vCPUs (AMD EPYC), summing to 12 min.", "r²SCAN+U single point with band energies (20 atoms, 32 k-points, bands at 1 k-point, spin-polarised): 20 s on 4 vCPUs (AMD EPYC).", "HSE06 single point with band energies (20 atoms, 32 k-points, bands at 5 k-points, spin-polarised): 51 s on 16 vCPUs (AMD EPYC).", "HSE06 single point, 3 runs (40 atoms, spin-polarised, cell with vacuum): from 18 min (6 k-points) to 55 min (16 k-points) on 16 vCPUs (AMD EPYC), summing to 93 min.", "r²SCAN+U single point (60 atoms, 16 k-points, spin-polarised, cell with vacuum): 4.4 min on 16 vCPUs (AMD EPYC).", "Together these used 39 vCPU-hours.", "These runs were for 3 cuts of its faces together."]}}